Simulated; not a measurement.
{"formula": "Mg4AuGe", "space_group": "P4/mmm", "property": "Bader charges", "method": {"name": "r²SCAN, with Bader's analysis of the density", "program": "our DFT code", "known_error": "In our tests on over 100 crystals, our DFT code's and VASP's mean charges of an element differed by 0.01 e in the median, and by about 0.3 e at most, in perchlorates, where our DFT code's match a calculation with all the electrons."}, "notes": ["A Bader charge is not an oxidation state: in a salt it's usually smaller, and in an alloy it also counts how the atoms share the space.", "Our own script averages the atoms' charges, and gives any maximum of the density on a bond between two like atoms of a non-metal or metalloid to those atoms.", "Electrons between the atoms, as in an electride, count as an atom's unless the density has a maximum there.", "The values leave out spin–orbit coupling."], "structure": {"cell": {"a": 4.493, "c": 6.456}, "sites": [["Mg", "4i", 0, 0.5, 0.2478], ["Au", "1a", 0, 0, 0], ["Ge", "1d", 0.5, 0.5, 0.5]], "relaxed_in": "r²SCAN", "starting_structure": "a calculated one from the Alexandria database"}, "values": {"mean_charges_e": {"Mg": 1.51, "Au": -3.14, "Ge": -2.89}, "mean_basin_volumes_Å3": {"Mg": 7.6, "Au": 51.1, "Ge": 48.7}}, "ground_state": {"method": "r²SCAN", "program": "our DFT code", "energy_above_hull_meV_per_atom": 66, "magnetic_order": "none"}, "run_times": {"this_property": ["Our DFT code, r²SCAN single point with Bader charges (6 atoms, 640 k-points): 16 s on 4 vCPUs (AMD EPYC)."]}}